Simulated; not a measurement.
{"formula": "P2Se2O9", "space_group": "Cc", "property": "spin–orbit splittings at the band edges", "method": {"name": "r²SCAN with spin–orbit coupling", "program": "dft", "known_error": "In our tests on 11 semiconductors with no atom heavier than tellurium, r²SCAN's split-off energies were typically 5% under the measured ones (in Carrier and Wei, arXiv:cond-mat/0403409), while its gaps are usually too narrow, and its spin splittings have had only one test against measurement (Sakano et al., arXiv:1205.3005)."}, "notes": ["The bands, and so the gap, were made self-consistent with spin–orbit coupling, with no atom moved.", "Coordinates of k are in the reciprocal axes of the conventional cell.", "The remaining notes are on the crystal's structure and ground state.", "The gap in r²SCAN is typically 20 to 30% too narrow, by our tests."], "values": {"r²SCAN_gap_without_the_coupling_eV": 3.38, "r²SCAN_gap_with_the_coupling_eV": 3.36, "valence_top_at": "zone-boundary point k = (0, 1, 0)", "conduction_bottom_at": "near k = (0.02, 0.02, 0.08)", "valence_spin_splitting_meV": 0, "valence_spin_splitting_coefficient_α_eV_Å": "under 0.05", "conduction_spin_splitting_meV": 4, "conduction_spin_splitting_coefficient_α_eV_Å": 0.07}, "structure": {"cell": {"a": 5.175, "b": 13.237, "c": 9.312, "beta": 103.19}, "sites": [["P", "4a", 0, 0.0973, 0], ["P", "4a", 0.066, 0.1876, 0.5842], ["Se", "4a", 0.0278, 0.4627, 0.0449], ["Se", "4a", 0.2495, 0.1985, 0.2936], ["O", "4a", 0.01, 0.204, 0.9454], ["O", "4a", 0.0151, 0.1863, 0.4085], ["O", "4a", 0.0384, 0.2922, 0.6418], ["O", "4a", 0.0669, 0.0952, 0.1736], ["O", "4a", 0.1979, 0.027, 0.947], ["O", "4a", 0.2181, 0.4466, 0.4419], ["O", "4a", 0.3513, 0.1473, 0.6399], ["O", "4a", 0.3644, 0.3861, 0.1244], ["O", "4a", 0.4888, 0.1071, 0.3776]], "relaxed_in": "r²SCAN", "starting_structure": "a guess, made by putting other elements into another crystal's structure, and relaxing or resizing it with learned potentials"}, "ground_state": {"method": "r²SCAN", "program": "dft", "energy_above_hull_meV_per_atom": 36, "magnetic_order": "none"}, "notes_on_the_results": {"notes": ["Without the coupling, neither edge is a threefold level that lies clear of the other bands, so no split-off energy is given.", "Spins at the valence edge: the band's two branches lie within 1 meV of each other. Near the zone-boundary point k = (0, 1, 0) they have no splitting that is linear in k, or one with a coefficient under 0.05 eV Å. The fit gives about 0.011, which is too small to be resolved here.", "Spins at the conduction edge: the band's two branches lie 3.8 meV apart. The edge lies 0.069 Å⁻¹ from Γ, where time reversal makes them meet, and under 1 meV lower than the band there. Near Γ they part by 2αk, with a linear coefficient α of 0.07 eV Å along [1 0 0], under 0.05 along [0 1 0], and next to nothing at right angles to both. The edge was found in a direction in which α is under 0.05 eV Å. The spins turn the opposite way to k as k goes round the point, in Dresselhaus's pattern. Their component along any one axis makes up at most 75% of their squared length, with each direction of k weighted by its splitting squared. Rashba's pattern makes up 13% of the spins' squared length, with the same weights."]}, "run_times": {"this_property": ["r²SCAN+SOC single point with band energies (26 atoms, 45 k-points, with a search for the band edges over many further k-points): 1.8 min on 16 vCPUs (AMD EPYC)."]}}